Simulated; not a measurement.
{"formula": "WNi6Ir", "space_group": "Fmmm", "property": "Mössbauer parameters", "of": {"nucleus": "193Ir"}, "method": {"name": "r²SCAN", "program": "dft", "known_error": "These runs use's own PAW data, which differ from the ground state's."}, "notes": ["Spin–orbit coupling is left out, which can move the gradients at and beside W and Ir. In our tests it moved some heavy elements' by next to nothing, and Bi's in Bi₂Se₃ by over half."], "values": {"sites": {"Ir": {"isomer_shift_mm_per_s": 1.15, "quadrupole_splitting_mm_per_s": 1.17, "Vzz_1e21_V_per_m2": 7.14, "asymmetry": 0.64, "Vzz_axis": "along a (towards a neighbouring W)"}}}, "structure": {"cell": {"a": 5.155, "b": 7.143, "c": 10.071}, "sites": [["W", "4a", 0, 0, 0], ["Ni", "8i", 0, 0, 0.2487], ["Ni", "16j", 0.25, 0.25, 0.128], ["Ir", "4b", 0, 0, 0.5]], "relaxed_in": "r²SCAN", "starting_structure": "a calculated one from the Alexandria database"}, "ground_state": {"method": "r²SCAN", "program": "dft", "energy_above_hull_meV_per_atom": 106, "magnetic_order": "none"}, "notes_on_the_results": {"notes": ["The parameters are for atoms at rest. Velocities are for the γ ray of 73 keV. The splitting has the sign of eQVzz, for the ground level's tabulated quadrupole moment Q of +751 mb (Stone, IAEA, INDC(NDS)-0833, 2021).", "By Löwdin's projections in the DFT code, Ir's d orbitals hold 8.02 electrons, and dxy + dx²−y² − (dxz + dyz)/2 − dz² is +0.12, with z along the axis of Vzz. These counts move charge from anions to cations, so they compare only between sites with like neighbours, and to about 0.03 electron. A positive imbalance makes Vzz more positive, but uneven p orbitals, which aren't counted, often outweigh it.", "The isomer shift is against Ir metal, from the density at the nucleus by a straight line that is fitted to the measured shifts of 7 sites. So few sites make the known error itself unsure, and five of them are complex ions, which we calculated in salts of our own choice."]}, "run_times": {"this_property": ["r²SCAN single point with electric field gradients (8 atoms, 4,096 k-points): 1.7 min on 4 vCPUs (Intel Xeon).", "r²SCAN single point with electric field gradients on a coarser k-mesh as a check (8 atoms, 2,400 k-points): 1.7 min on 4 vCPUs (Intel Xeon).", "r²SCAN single point (8 atoms, 1,024 k-points): 83 s on 4 vCPUs (Intel Xeon).", "Together these used 19 vCPU-minutes."]}}